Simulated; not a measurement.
{"step": "MoO(acac)2* → Mo(acac)2* + O*", "abbreviations": {"acac": "acetylacetonate, C5H7O2"}, "face": "Mo(110)", "about": "Part of a network of reactions for the thermal atomic layer deposition of Mo on itself. The slab was cut from the crystal at rev-vdW-DF2's lattice (a = 3.149 Å), and is 6.7 Å thick, with its lowest 50% of atoms held. In rev-vdW-DF2's tests of this slab with Cl, CO and an adatom, a finer k-mesh than the energies' moved an energy of adsorption by up to 0.03 eV (1.5%), a wider cell (where the site was the same) by 0.02 eV (0.8%), and more held layers by 0.02 eV (0.9%), where the percentages are of those energies' mean size. ", "method": "Plane-wave PAW DFT in our DFT code. rev-vdW-DF2 made the structures and vibrations, from starts that learned potentials proposed, and r²SCAN+rVV10, optB88-vdW and RPBE are single points on those structures. optB88-vdW is close kin to rev-vdW-DF2, so their agreement shows little, and RPBE has no dispersion, so it binds large fragments too weakly. A star marks what is adsorbed. Each fragment is alone in its cell on a clean face, where a film that grows is crowded and rough. Energies are electronic, with no zero-point energy unless they say so. The slab is Mo100, with its lowest 50 atoms held, in a cell of 1.75 nm² by 25 Å, with a dipole correction. Its k-mesh is 2×2 shifted for structures and 3×3 for energies, which are extrapolated from a Gaussian smearing of 0.2 eV. Each energy had a search for lower electronic states. rev-vdW-DF2's also tested for a magnet, and the other methods have spin only where it found one. Wavenumbers are with the slab held still, so by the reduced mass the stretch of a bond to one of its atoms is too low, by up to about half where that atom is much the lighter. Reactants and products are each at their lowest found, and apart, from runs that aren't among those timed here. Atoms count as bonded within 1.22 times the sum of their covalent radii plus 0.1 Å, and hollows of different stacking aren't told apart.", "search": "The learned potential PET-MAD began 18 scans and 40 guesses with the bonds half made, and refined the lowest, which it also tried at 24 other places. Another learned potential climbed from 32 copies of the lowest tops. DFT tried 1 of the lowest paths, and a lower one may exist. Moves between sites and conformers are taken to be faster than the step. One calculator jumped between all these structures, which is the likely cause of any warning on its trajectory's energy.", "known_errors": ["Against 15 barriers of small molecules on Ru, Rh, Ir and NiAl, derived from measurements (three are those of functionals that match molecular beams, one of them RPBE), the mean absolute error was 0.41 eV (46% of the mean size) in rev-vdW-DF2, 0.50 (55%) in r²SCAN+rVV10, 0.35 (39%) in optB88-vdW and 0.16 (18%) in RPBE. On average rev-vdW-DF2 put the 7 from the gas 0.56 eV (77%) too low, the 5 splittings on the surface 0.29 eV (31%) too low and the 3 recombinations 0.28 eV (22%) too high. In rev-vdW-DF2, 29 differences between them of over 0.2 eV (0.87 on average) were 58% off, and 86% had the right sign. So rev-vdW-DF2 missed our pass mark (0.2 eV and 25%, with differences under 50% off and 85% right in sign). RPBE met it. Trends between faces are barely tested. No measured case had a halogen, a precursor or a large ligand, or was on Mo or a silicide.", "In all 26 whole reactions that were checked against tabulated enthalpies (of metal halides, carbonyls and RuO₄), all four methods put the way from the gaseous precursor to the film too far uphill, by a mean 1.6 to 1.9 eV a molecule (47% to 57% of the mean size). Their spread doesn't show this error, and how it's shared among the steps is unknown.", "A random 162 steps were searched again on PET-MAD alone, about three times as hard and from another seed. In rev-vdW-DF2 its top was over 0.1 eV lower (about 14% of a typical barrier) in 24, and that much higher in 11. Only 10 of the lower ones were converged saddles that lead to the products, and those were at most 0.5 eV lower.", "As a test of the program alone, VASP made r²SCAN+rVV10 single points on the same structures for 1099 steps of smaller fragments without spin. Its barriers differed from our DFT code's by a mean 0.004 eV (0.6% of their mean size), and by at most 0.03."], "outcome": "The top is a saddle that was converged on DFT's forces, with a negative curvature along its mode. DFT relaxations from its two sides gave the structures before and after it. Those could stop at 0.05 eV/Å, so either may be a shelf and no true minimum.", "top_above_the_reactants_eV": {"rev-vdW-DF2": 0.81, "r²SCAN+rVV10": 0.79, "optB88-vdW": 0.88, "RPBE": 0.84, "range": "0.09 eV, 11% of their mean size (0.09 eV without RPBE)"}, "reaction_energy_eV": {"rev-vdW-DF2": -0.86, "r²SCAN+rVV10": -0.97, "optB88-vdW": -0.74, "RPBE": -0.68, "range": "0.29 eV, 36% of their mean size (0.23 eV without RPBE)", "signs": "agree"}, "rates": {"about": "By transition-state theory, at kT/h over the highest in free energy of the top and the two sides, with no tunnelling, diffusion or count of equivalent paths. Where two fragments meet, a constant is per site, and is to be multiplied by both coverages. The adsorbate's atoms vibrate harmonically on a rigid slab, with imaginary modes and those under 50 cm⁻¹ raised to that, which understates the entropy of what is loosely bound.", "°C": [200, 300, 400], "forward": {"rev-vdW-DF2_zero_point_change_to_the_top_eV": -0.05, "rev-vdW-DF2_prefactor_over_the_top_at_300_°C_per_s": "9.5e+12", "log10_rate_constant_per_s": {"rev-vdW-DF2": [4.8, 6.3, 7.3], "r²SCAN+rVV10": [5.1, 6.5, 7.5], "optB88-vdW": [4.1, 5.7, 6.8], "RPBE": [4.5, 6.0, 7.1], "range": [1.0, 0.8, 0.7], "range_without_RPBE": [1.0, 0.8, 0.7]}}, "backward": {"rev-vdW-DF2_zero_point_change_to_the_top_eV": 0.01, "rev-vdW-DF2_prefactor_over_the_top_at_300_°C_per_s": "2.5e+12", "log10_rate_constant_per_s": {"rev-vdW-DF2": [-5.5, -2.4, -0.2], "r²SCAN+rVV10": [-6.5, -3.2, -0.8], "optB88-vdW": [-5.0, -2.0, 0.2], "RPBE": [-3.9, -1.1, 0.9], "range": [2.6, 2.1, 1.7], "range_without_RPBE": [1.5, 1.2, 1.0]}}}, "in_rev-vdW-DF2": {"apart": {"MoO(acac)2*": "Mo to 4 Mo; C to 1 Mo (×4); H to 1 Mo (×2); C to 2 Mo (×3); O to 1 Mo (×3); O to 3 Mo", "Mo(acac)2*": "Mo to 4 Mo; C to 1 Mo (×6); H to 1 Mo (×4); C to 3 Mo (×2); O to 1 Mo (×4)", "O*": "O to 3 Mo"}, "along_the_path": {"before": {"eV_against_the_top_on_the_structures_mesh": -0.61, "parting_Mo1–O30_Å": 2.15, "bonded": "Mo to 4 Mo; C to 1 Mo (×5); O to 3 Mo (×2); C to 3 Mo; H to 1 Mo (×2); C to 2 Mo; O to 1 Mo (×2)"}, "top": {"eV_against_the_top_on_the_structures_mesh": 0.0, "parting_Mo1–O30_Å": 2.92, "bonded": "Mo to 4 Mo; C to 1 Mo (×5); O to 3 Mo (×2); C to 3 Mo; H to 1 Mo (×2); C to 2 Mo (×2); O to 1 Mo (×2)"}, "after": {"eV_against_the_top_on_the_structures_mesh": -0.7, "parting_Mo1–O30_Å": 3.56, "bonded": "Mo to 4 Mo; C to 1 Mo (×5); O to 3 Mo (×2); C to 3 Mo; H to 1 Mo (×2); C to 2 Mo (×2); O to 1 Mo (×2)"}}, "at_the_top": {"bonds_to_the_slab_Å": {"Mo1–Mo(s)": [2.66, 2.66, 2.84, 3.06], "C6–Mo(s)": [2.12], "O7–Mo(s)": [2.13, 2.2, 2.5], "C8–Mo(s)": [2.37, 2.51, 2.65], "C10–Mo(s)": [2.41], "C16–Mo(s)": [2.68], "H17–Mo(s)": [2.13], "C20–Mo(s)": [2.49, 2.61], "O21–Mo(s)": [2.15], "C22–Mo(s)": [2.25], "C24–Mo(s)": [2.44, 2.67], "C25–Mo(s)": [2.67], "H28–Mo(s)": [2.12], "O29–Mo(s)": [2.13], "O30–Mo(s)": [1.95, 2.12, 2.4]}, "own_bonds_Å": {"C2–C6": 1.5, "C6–O7": 1.42, "C6–C8": 1.5, "Mo1–C10": 2.37, "C8–C10": 1.51, "C10–C11": 1.52, "Mo1–O15": 1.9, "C10–O15": 1.4, "C16–C20": 1.51, "Mo1–O21": 2.04, "C20–O21": 1.4, "C20–C22": 1.44, "C22–C24": 1.44, "C24–C25": 1.51, "Mo1–O29": 2.06, "C24–O29": 1.42}, "bader_charge_e": -3.3, "bader_charges_e": {"Mo1": 1.25, "C2": 0.04, "C6": 0.27, "O7": -1.07, "C8": -0.33, "C10": 0.23, "C11": 0.03, "O15": -0.99, "C16": -0.02, "C20": 0.28, "O21": -1.09, "C22": -0.16, "C24": 0.25, "C25": -0.03, "O29": -1.07, "O30": -1.07}, "work_function_eV": {"clean": 4.84, "with_it": 3.99}, "d_band_centre_of_the_bonded_atoms_when_clean_eV": -0.2, "largest_move_of_a_slab_atom_Å": 0.2, "wavenumbers_cm-1": "220i 72 89 107 115 133 139 165 175 183 197 203 205 218 228 247 250 257 263 266 283 284 309 337 351 359 371 376 411 439 443 451 477 523 530 543 547 604 620 666 682 745 755 788 828 873 927 930 959 961 994 1009 1014 1024 1032 1057 1118 1119 1132 1156 1205 1210 1256 1314 1324 1342 1344 1368 1370 1403 1408 1409 1422 1425 1487 1495 2480 2490 2726 2902 2908 2931 2946 2966 2975 2999 3002 3033 3037 3065", "structure_Å": "Mo1 0.00 0.00 2.13; C2 -4.45 -1.64 3.24; H3 -4.71 -2.70 3.08; H4 -5.39 -1.07 3.38; H5 -3.85 -1.55 4.17; C6 -3.70 -1.10 2.07; O7 -2.68 -1.96 1.58; C8 -3.41 0.36 1.93; H9 -4.31 0.94 2.28; C10 -2.15 0.88 2.58; C11 -2.24 2.19 3.34; H12 -2.66 2.00 4.34; H13 -2.90 2.90 2.82; H14 -1.25 2.66 3.45; O15 -1.50 -0.13 3.30; C16 4.22 -1.06 2.75; H17 4.64 -1.89 2.09; H18 5.08 -0.48 3.11; H19 3.77 -1.63 3.58; C20 3.18 -0.16 2.13; O21 1.90 -0.74 2.20; C22 3.29 1.25 2.38; H23 4.19 1.61 2.89; C24 2.27 2.21 2.07; C25 2.43 3.59 2.66; H26 3.46 3.79 2.96; H27 1.76 3.68 3.54; H28 2.07 4.45 2.02; O29 0.89 1.85 2.06; O30 0.56 -2.73 1.24; Mo(s) -2.04 1.21 0.19; Mo(s) -1.11 -1.38 0.15; Mo(s) 0.69 1.41 -0.01; Mo(s) 1.59 -1.24 0.13; Mo(s) -3.95 -1.34 -0.02; Mo(s) -2.93 -3.90 0.02; Mo(s) -4.79 1.30 0.06; Mo(s) 4.32 -1.29 0.08; Mo(s) 3.43 1.30 0.13; Mo(s) 2.49 3.90 0.02; Mo(s) -0.27 -4.01 0.02"}}, "notes": ["Whatever has over nine atoms other than H is in a wider cell than the rest. Each energy is taken against its own cell's clean slab."], "run_times": ["a search for a fragment's poses with the learned potential PET-MAD (130 atoms): 1,041 s on 16 vCPUs (AMD EPYC).", "a search for a step's saddles with the learned potential PET-MAD (130 atoms): 1,048 s on 16 vCPUs (AMD EPYC).", "rev-vdW-DF2 search for a saddle and its ends in our DFT code, with the learned potential PET-MAD choosing the steps (130 atoms): 889 s on 16 vCPUs (AMD EPYC).", "rev-vdW-DF2 relaxation of a slab in our DFT code (100 atoms): 112 s on 16 vCPUs (AMD EPYC).", "rev-vdW-DF2 single point on a slab in our DFT code, with a search for lower electronic states, 3 runs (100 to 130 atoms): 64 to 1,370 s each on 16 vCPUs (AMD EPYC).", "r²SCAN+rVV10 single point on a slab in our DFT code, with a search for lower electronic states, 2 runs (100 to 130 atoms): 253 to 304 s each on 16 vCPUs (AMD EPYC).", "optB88-vdW single point on a slab in our DFT code, with a search for lower electronic states, 2 runs (100 to 130 atoms): 78 to 124 s each on 16 vCPUs (AMD EPYC).", "RPBE single point on a slab in our DFT code, with a search for lower electronic states, 2 runs (100 to 130 atoms): 63 to 169 s each on 16 vCPUs (AMD EPYC).", "searches for saddles and their ends with a learned potential, and not DFT (130 atoms): 31 s on one shared H100.", "rev-vdW-DF2 force constants of an adsorbate by finite differences in our DFT code, 5 runs (130 atoms): 1,385 to 2,903 s each on 16 vCPUs (AMD EPYC, Intel Xeon)."]}